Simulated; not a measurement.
{"formula": "CaLaSe2", "space_group": "I4_1/amd", "property": "electric field gradients and quadrupole couplings", "method": {"name": "r²SCAN+rVV10", "program": "dft", "known_error": "In our tests on 74 crystals, 83 quadrupole couplings of various elements lay typically 10% from the measured ones, and within 25% four times in five, though small ones can be far off."}, "notes": ["The gradients are for atoms at rest. Vzz is the tensor's principal value of largest size. A coupling is the size of eQVzz/h, for the isotope's tabulated quadrupole moment Q (Stone, IAEA, INDC(NDS)-0833, 2021)."], "caution": "Some of these results are doubtful; see the notes after them.", "values": {"sites": {"Ca": {"Vzz_1e21_V_per_m2": -0.77, "asymmetry": 0.0, "isotope": "43Ca", "quadrupole_coupling_size_MHz": 0.756, "highest_NQR_line_MHz": 0.162}, "La": {"Vzz_1e21_V_per_m2": 2.01, "asymmetry": 0.0, "Vzz_axis": "along c (towards a neighbouring Se)", "isotope": "139La", "quadrupole_coupling_size_MHz": 10.0, "highest_NQR_line_MHz": 2.15}, "Se": {"Vzz_1e21_V_per_m2": -2.62, "asymmetry": 0.76}}}, "structure": {"origin_choice": 2, "cell": {"a": 6.007, "c": 11.979}, "sites": [["Ca", "4a", 0, 0.75, 0.125], ["La", "4b", 0, 0.25, 0.375], ["Se", "8e", 0, 0.25, 0.1191]], "relaxed_in": "r²SCAN+rVV10", "starting_structure": "a calculated one from the Alexandria database"}, "ground_state": {"method": "r²SCAN+rVV10", "program": "dft", "energy_above_hull_meV_per_atom": 53, "magnetic_order": "none"}, "notes_on_the_results": {"notes": ["At Ca and Se, a coarser mesh of k-points may change the gradient by up to a quarter, or by 0.04 × 10²¹ V/m² where it is small."]}, "run_times": {"this_property": ["r²SCAN+rVV10 single point with electric field gradients, 2 runs (8 atoms): 9 s (864 k-points) and 17 s (2,025 k-points) on 16 vCPUs (AMD EPYC)."]}}